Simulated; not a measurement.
{"formula": "CoGaGe", "space_group": "P4/nmm", "property": "shifts of the vibrations at Γ with pressure", "method": {"name": "harmonic modes at Γ, from force constants by displacements in r²SCAN, in cells with 2% less and more volume, with the shape and atoms relaxed, in the same magnetic order", "program": "The DFT code, with our own scripts for the modes and their slopes", "known_error": "In our only test on a metal, Sb, the slope was nearly twice the measured one, while in 14 insulators without moments, half of 62 measured slopes, all under 10 cm⁻¹ per GPa, were met within 0.4."}, "notes": ["A Grüneisen parameter is −d ln ν/d ln V, and a slope is that times the frequency over the bulk modulus, both at zero pressure and 0 K.", "In our tests, two codes' Grüneisen parameters differed by up to 0.15 for lines above 170 cm⁻¹, and mostly by up to 0.4 for those from 90 to 150, and none under 90 was compared. For a line near 90 cm⁻¹ that pressure softens fast, they were −5.9 and −4.4.", "In our tests on 20 non-magnetic metals in r²SCAN, 1.5 times the k-points along each axis changed the highest line's Grüneisen parameter by 3% or less in 18, and by 10 and 14% in the other two.", "The k-points can move a metal's low modes far: in our tests a denser mesh raised one by half in one metal, and made a large imaginary one real in another.", "The remaining notes are on the crystal's structure and ground state.", "r²SCAN can give a metal moments that are too large, or that the real one lacks, and can choose the wrong order."], "caution": "Some of these results are doubtful; see the notes after them.", "structure": {"origin_choice": 2, "cell": {"a": 3.959, "c": 5.433}, "sites": [["Co", "2a", 0.75, 0.25, 0], ["Ga", "2c", 0.25, 0.25, 0.279], ["Ge", "2c", 0.25, 0.25, 0.7369]], "relaxed_in": "r²SCAN", "starting_structure": "a guess, made by putting other elements into another crystal's structure, and relaxing or resizing it with learned potentials"}, "values": {"highest_mode_slope_cm-1_per_GPa": 4.0, "highest_mode_gruneisen_parameter": 1.83, "least_gruneisen_parameter_of_modes_from_50_cm-1": 1.4, "modes": [{"frequency_cm-1": 114, "symmetry": "Eg", "allowed_in": "Raman", "gruneisen_parameter": 1.4, "slope_cm-1_per_GPa": 1.3, "kinetic_energy_and_motion": "Ga 67%, Ge 33%"}, {"frequency_cm-1": 146, "symmetry": "A1g", "allowed_in": "Raman", "gruneisen_parameter": 1.5, "slope_cm-1_per_GPa": 1.7, "kinetic_energy_and_motion": "Ga 57%, Ge 43%"}, {"frequency_cm-1": 148, "symmetry": "Eg", "allowed_in": "Raman", "gruneisen_parameter": 2.6, "slope_cm-1_per_GPa": 3.0, "kinetic_energy_and_motion": "Ge 50%, Co 28%, Ga 21%; stretches Ga–Ge"}, {"frequency_cm-1": 167, "symmetry": "B1g", "allowed_in": "Raman", "gruneisen_parameter": 2.3, "slope_cm-1_per_GPa": 3.0, "kinetic_energy_and_motion": "Co 100%; stretches Co–Ge"}, {"frequency_cm-1": 183, "symmetry": "Eu", "allowed_in": "infrared", "gruneisen_parameter": 1.84, "slope_cm-1_per_GPa": 2.6, "kinetic_energy_and_motion": "Ga 65%, Ge 25%; stretches Ga–Ge"}, {"frequency_cm-1": 211, "symmetry": "Eu", "allowed_in": "infrared", "gruneisen_parameter": 1.77, "slope_cm-1_per_GPa": 2.9, "kinetic_energy_and_motion": "Co 60%, Ge 39%; stretches Co–Ge"}, {"frequency_cm-1": 239, "symmetry": "A2u", "allowed_in": "infrared", "gruneisen_parameter": 1.81, "slope_cm-1_per_GPa": 3.3, "kinetic_energy_and_motion": "Co 50%, Ga 49%"}, {"frequency_cm-1": 263, "symmetry": "A2u", "allowed_in": "infrared", "gruneisen_parameter": 1.62, "slope_cm-1_per_GPa": 3.3, "kinetic_energy_and_motion": "Ge 64%, Co 20%, Ga 16%; stretches Ga–Ge and Co–Ge"}, {"frequency_cm-1": 265, "symmetry": "Eg", "allowed_in": "Raman", "gruneisen_parameter": 2.05, "slope_cm-1_per_GPa": 4.2, "kinetic_energy_and_motion": "Co 71%, Ge 17%; stretches Co–Ge"}, {"frequency_cm-1": 281, "symmetry": "A1g", "allowed_in": "Raman", "gruneisen_parameter": 1.83, "slope_cm-1_per_GPa": 4.0, "kinetic_energy_and_motion": "Ge 57%, Ga 43%; stretches Ga–Ge"}], "bulk_modulus_GPa": 129, "percent_change_of_axes_for_1_percent_of_volume": {"a": 0.4, "c": 0.2}}, "ground_state": {"method": "r²SCAN", "program": "dft", "energy_above_hull_meV_per_atom": 0, "magnetic_order": "antiferromagnetic", "kind_of_order_is_decided_in_this_method": false}, "notes_on_the_results": {"notes": ["If it's really a metal, free electrons largely hide the infrared lines.", "A separate calculation of its harmonic spectrum, by frozen waves, found no imaginary mode at its own wavevectors.", "The remaining notes are on the crystal's structure and ground state.", "Learned potentials relaxed some other structures of this formula and put them higher, and DFT didn't calculate them, so one may still be lower.", "The magnetic order is undecided, since the lowest states are too close to rank with confidence."]}, "run_times": {"this_property": ["r²SCAN relaxation in a fixed cell, 5 runs (12 atoms, 486 k-points, spin-polarised): from 16 s (1 step) to 28 s (3 steps) on 16 vCPUs (AMD EPYC), summing to 1.7 min.", "r²SCAN finite-difference Γ-point phonons with their ground state, 3 runs (12 atoms, 486 k-points, spin-polarised): 9.5 to 10 min each on 16 vCPUs (AMD EPYC), summing to 29 min.", "Together these used 8.3 vCPU-hours."]}}